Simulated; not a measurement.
{"material": "GaN with Hf on 6.25% of the cation sites and compensating vacancies on 2.08% of the cation sites, stress-free", "series": ["Wurtzites with 3 Hf on cation sites and 1 cation vacancy, in a cell of 48 formula units, stress-free: the host changes", "GaN with 3 X on cation sites and 1 cation vacancy, in a cell of 48 formula units, stress-free: the element X changes", "GaN with 3n Hf on cation sites and n cation vacancies, in a cell of 48 formula units, stress-free: the number n changes"], "method": "Plane-wave PAW DFT in our DFT code, with static nuclei, in a neutral periodic cell of 48 formula units, Ga44Hf3N48. Structures were searched with the learned potential PET-MAD, which also proposed the steps, and relaxed on r²SCAN+rVV10's forces at the k-point (¼, ¼, ¼). Values in r²SCAN, PBEsol and LDA are each relaxed again in that functional, on its own lattice, and HSE06's are single points on the r²SCAN+rVV10 structures. Energies, gaps and charges are taken on four k-points that include Γ, after a search for lower electronic states, which also tries spin in the main method, and in the others if the gap is narrow. A gap is between the last filled and the first empty level there, a defect's included. The smooth cutoff is centred at 570 eV, or 510 eV in HSE06. The cell's size and c/a are free, and it keeps its hexagonal or cubic shape. The cations are in one fixed quasi-random arrangement. Coordinations are Hoppe's effective ones, with their weighted bond lengths. PET-MAD tried each compensating vacancy or guest anion on each site in turn, separately in each stress-free phase. The layered structure is the wurtzite's own cell, relaxed with each column's mean buckling held at zero, so it needn't be a minimum. Rock salt and zinc blende have a quasi-random arrangement of their own. Two cells' levels are lined up by the mean electrostatic potential at their N atoms. There is no vibrational, surface or interface energy.", "known_errors": ["The checks against measurements give mean differences, for r²SCAN+rVV10 unless another method is named. Our marks were set beforehand. A value's is in brackets, and changes between compositions or stresses have to be within 50% of their size, with 80% going the right way.", "The lattice constant a, against AlScN and GaScN films: 0.8% off on 13 values (mark 1%); the changes are 31% off; 9 of 9 go the right way. This met our marks.", "The ratio c/a, against AlScN, AlBN, GaScN and ZnMgO films: 0.9% off on 20 values (mark 1.5%); the changes are 33% off; 12 of 12 go the right way. This met our marks.", "The HSE06 gap, against AlScN, AlBN, AlYN and ZnMgO films: 12% off on 13 values (mark 10%); the changes are 39% off; 7 of 8 go the right way. This missed our marks.", "The dopant's share past which rock salt is lower than wurtzite, against where it first appears in films: 33% off on 4 values (mark 25%). This missed our marks. It's 49% against 35 to 40% in AlScN, 37% against 58% in ZnMgO, and 19% against 30% in AlCrN.", "Other dopants weren't checked, nor the effects of vacancies or strain.", "VASP's r²SCAN+rVV10 differs by 1% on 7 energies (of 339 meV per formula unit on average).", "In undoped crystals, on 33 energies (of 350 meV per formula unit on average), the differences from the RPA are 3% for r²SCAN+rVV10, 5% for r²SCAN, 9% for PBEsol, 6% for LDA and 4% for HSE06.", "A doped cell's stress-free phases are searched twice, the second time harder. So a lower form may remain.", "Another quasi-random arrangement of the dopants changed 36 energies between phases by 5% on average, and 27 meV per formula unit at most."], "energy_over_the_wurtzite_phase_meV_per_formula_unit": {"layered hexagonal (held flat)": {"r²SCAN+rVV10": 381.3, "r²SCAN": 387.3, "PBEsol": 361.9, "LDA": 375.8, "HSE06": 382.2, "methods_agree_on_the_sign": "yes"}, "rock salt": {"r²SCAN+rVV10": 718.0, "r²SCAN": 773.8, "PBEsol": 687.7, "LDA": 700.6, "HSE06": 780.3, "methods_agree_on_the_sign": "yes"}, "zinc blende": {"r²SCAN+rVV10": 23.8, "r²SCAN": 24.3, "PBEsol": 20.8, "LDA": 20.2, "HSE06": 30.7, "methods_agree_on_the_sign": "yes"}}, "lowest_of_these": {"r²SCAN+rVV10": "wurtzite", "r²SCAN": "wurtzite", "PBEsol": "wurtzite", "LDA": "wurtzite", "HSE06": "wurtzite"}, "changes": {"from": "GaN, stress-free", "the layered hexagonal (held flat) phase's energy over the wurtzite phase's, in meV per formula unit": {"r²SCAN+rVV10": -108.9, "r²SCAN": -108.1, "PBEsol": -106.2, "LDA": -111.2, "HSE06": -107.5, "methods_agree_on_the_sign": "yes"}, "the rock salt phase's energy over the wurtzite phase's, in meV per formula unit": {"r²SCAN+rVV10": -173.3, "r²SCAN": -173.3, "PBEsol": -172.8, "LDA": -180.0, "HSE06": -174.8, "methods_agree_on_the_sign": "yes"}, "the zinc blende phase's energy over the wurtzite phase's, in meV per formula unit": {"r²SCAN+rVV10": 10.1, "r²SCAN": 10.3, "PBEsol": 9.2, "LDA": 9.4, "HSE06": 11.8, "methods_agree_on_the_sign": "yes"}, "the wurtzite phase's gap, in eV": {"r²SCAN+rVV10": -1.02, "r²SCAN": -1.02, "PBEsol": -0.99, "LDA": -1.03, "HSE06": -1.02, "methods_agree_on_the_sign": "yes"}, "the wurtzite phase's last filled and first empty levels, in eV": {"HSE06": [0.94, -0.09]}}, "phases": {"wurtzite": {"search": "PET-MAD relaxed 91 starts, of which 91 kept this phase, and r²SCAN+rVV10 refined 13.", "r²SCAN+rVV10": {"a_A": 3.205, "c_A": 5.188, "c_over_a": 1.619, "mean_u": 0.3812, "least_and_most_buckling_of_a_column_A": [0.11, 0.67], "volume_per_cation_site_A3": 23.08, "by_element": {"Ga": {"coordination": 4.0, "bond_A": 1.946, "bader_charge_e": 1.67}, "Hf": {"coordination": 4.2, "bond_A": 2.055, "bader_charge_e": 2.36}, "N": {"coordination": 3.9, "bond_A": 1.951, "bader_charge_e": -1.67}}}, "r²SCAN": {"a_A": 3.212, "c_A": 5.2}, "PBEsol": {"a_A": 3.21, "c_A": 5.199}, "LDA": {"a_A": 3.18, "c_A": 5.154}, "gap_eV": {"r²SCAN+rVV10": 1.35, "r²SCAN": 1.34, "PBEsol": 0.9, "LDA": 1.1, "HSE06": 2.24}, "lowest_sites_found": [{"what": "cation vacancy", "bonded_sites": ["N", "N", "N", "N"], "nearest_dopant_A": 3.2}]}, "layered hexagonal (held flat)": {"r²SCAN+rVV10": {"a_A": 3.321, "c_A": 4.731, "c_over_a": 1.424, "mean_u": 0.5, "least_and_most_buckling_of_a_column_A": [0.0, 0.0], "volume_per_cation_site_A3": 22.6, "by_element": {"Ga": {"coordination": 3.5, "bond_A": 1.937, "bader_charge_e": 1.7}, "Hf": {"coordination": 4.5, "bond_A": 2.073, "bader_charge_e": 2.38}, "N": {"coordination": 3.5, "bond_A": 1.945, "bader_charge_e": -1.71}}}, "r²SCAN": {"a_A": 3.322, "c_A": 4.773}, "PBEsol": {"a_A": 3.327, "c_A": 4.742}, "LDA": {"a_A": 3.299, "c_A": 4.693}, "gap_eV": {"r²SCAN+rVV10": 1.8, "r²SCAN": 1.78, "PBEsol": 1.32, "LDA": 1.57, "HSE06": 2.62}, "last_filled_and_first_empty_levels'_shifts_from_the_wurtzite_phase_eV": {"HSE06": [-0.41, -0.03]}}, "rock salt": {"search": "PET-MAD relaxed 91 starts, of which 91 kept this phase, and r²SCAN+rVV10 refined 8.", "r²SCAN+rVV10": {"a_A": 4.238, "volume_per_cation_site_A3": 19.04, "by_element": {"Ga": {"coordination": 5.9, "bond_A": 2.108, "bader_charge_e": 1.75}, "Hf": {"coordination": 5.9, "bond_A": 2.165, "bader_charge_e": 2.45}, "N": {"coordination": 5.8, "bond_A": 2.112, "bader_charge_e": -1.76}}}, "r²SCAN": {"a_A": 4.248}, "PBEsol": {"a_A": 4.247}, "LDA": {"a_A": 4.21}, "gap_eV": {"r²SCAN+rVV10": 1.17, "r²SCAN": 1.14, "PBEsol": 0.58, "LDA": 0.62, "HSE06": 1.95}, "last_filled_and_first_empty_levels'_shifts_from_the_wurtzite_phase_eV": {"HSE06": [-0.72, -1.01]}, "lowest_sites_found": [{"what": "cation vacancy", "bonded_sites": ["N", "N", "N", "N", "N", "N"], "nearest_dopant_A": 3.0}]}, "zinc blende": {"search": "PET-MAD relaxed 91 starts, of which 91 kept this phase, and r²SCAN+rVV10 refined 8.", "r²SCAN+rVV10": {"a_A": 4.519, "volume_per_cation_site_A3": 23.07, "by_element": {"Ga": {"coordination": 4.0, "bond_A": 1.947, "bader_charge_e": 1.65}, "Hf": {"coordination": 3.9, "bond_A": 2.031, "bader_charge_e": 2.32}, "N": {"coordination": 3.9, "bond_A": 1.951, "bader_charge_e": -1.66}}}, "r²SCAN": {"a_A": 4.529}, "PBEsol": {"a_A": 4.527}, "LDA": {"a_A": 4.485}, "gap_eV": {"r²SCAN+rVV10": 1.43, "r²SCAN": 1.41, "PBEsol": 0.99, "LDA": 1.18, "HSE06": 2.3}, "last_filled_and_first_empty_levels'_shifts_from_the_wurtzite_phase_eV": {"HSE06": [-0.24, -0.18]}, "lowest_sites_found": [{"what": "cation vacancy", "bonded_sites": ["N", "N", "N", "N"], "nearest_dopant_A": 3.2}]}}, "r²SCAN+rVV10_structure_of_the_wurtzite_phase": {"cell_A": [[9.615, 0.0, 0.0], [0.0, 11.102, 0.0], [0.0, 0.0, 10.377]], "fractional_positions": {"Ga": "0.9998 0.0008 0.9998; 0.1660 0.2515 0.0009; 0.0021 0.1668 0.2515; 0.1656 0.4182 0.2501; 0.9960 0.9998 0.5035; 0.1640 0.2542 0.5022; 0.0016 0.1668 0.7510; 0.1628 0.4198 0.7510; 0.9996 0.5009 0.9996; 0.1653 0.7485 0.9988; 0.0034 0.6666 0.2523; 0.1634 0.9145 0.2465; 0.9985 0.5001 0.5012; 0.1623 0.7452 0.5042; 0.9914 0.6682 0.7480; 0.1619 0.9142 0.7531; 0.3330 0.9994 0.0006; 0.5012 0.2475 0.0036; 0.3308 0.1692 0.2479; 0.4977 0.4123 0.2534; 0.5034 0.2517 0.4994; 0.3303 0.1670 0.7550; 0.3320 0.5020 0.0033; 0.4967 0.7508 0.9945; 0.3284 0.6685 0.2522; 0.5001 0.9206 0.2479; 0.3294 0.5029 0.4962; 0.5045 0.7447 0.5059; 0.3313 0.6734 0.7476; 0.5048 0.9113 0.7514; 0.6682 0.9995 0.9994; 0.8350 0.2490 0.0001; 0.6685 0.1659 0.2508; 0.8379 0.4105 0.2521; 0.6719 0.0000 0.5019; 0.8345 0.2501 0.5027; 0.6703 0.1637 0.7506; 0.8358 0.4168 0.7488; 0.6709 0.4962 0.0005; 0.8365 0.7521 0.9944; 0.8374 0.9216 0.2519; 0.6718 0.5025 0.4992; 0.8316 0.7495 0.5061; 0.8333 0.9124 0.7481", "Hf": "0.3338 0.9974 0.5007; 0.5011 0.4212 0.7465; 0.6671 0.6673 0.2239", "N": "0.0022 0.0030 0.1883; 0.1661 0.2524 0.1892; 0.0015 0.1664 0.4401; 0.1648 0.4176 0.4379; 0.0017 0.0030 0.6904; 0.1676 0.2528 0.6905; 0.0017 0.1671 0.9395; 0.1675 0.4176 0.9398; 0.9992 0.5003 0.1883; 0.1657 0.7493 0.1873; 0.9986 0.6644 0.4386; 0.1591 0.9119 0.4365; 0.9998 0.5000 0.6888; 0.1618 0.7503 0.6907; 0.0001 0.6657 0.9378; 0.1664 0.9162 0.9414; 0.3307 0.0020 0.1922; 0.4997 0.2471 0.1913; 0.3326 0.1729 0.4379; 0.4987 0.4179 0.4421; 0.3305 0.0021 0.6966; 0.4991 0.2421 0.6883; 0.3331 0.1674 0.9425; 0.5004 0.4158 0.9457; 0.3342 0.5007 0.1912; 0.4847 0.7582 0.1883; 0.3315 0.6682 0.4382; 0.5092 0.9145 0.4358; 0.3233 0.5062 0.6840; 0.4834 0.7580 0.6837; 0.3318 0.6659 0.9377; 0.5002 0.9181 0.9400; 0.6681 0.0003 0.1881; 0.8356 0.2463 0.1887; 0.6677 0.1669 0.4395; 0.8360 0.4142 0.4382; 0.6673 0.0001 0.6893; 0.8361 0.2475 0.6903; 0.6671 0.1669 0.9396; 0.8355 0.4147 0.9384; 0.6680 0.4835 0.1923; 0.8484 0.7590 0.1889; 0.6678 0.6662 0.4310; 0.8340 0.9180 0.4383; 0.6742 0.4855 0.6800; 0.8421 0.7565 0.6852; 0.6668 0.6657 0.9963; 0.8342 0.9186 0.9380"}}, "run_times": ["one phase's search with PET-MAD, and its r²SCAN+rVV10 relaxations in our DFT code, 6 runs (95 atoms): 250 to 550 s each on 8 vCPUs (AMD EPYC).", "one route's r²SCAN+rVV10 relaxations and elastic bands in our DFT code, with starts and steps from PET-MAD (95 atoms): 590 s on 8 vCPUs (AMD EPYC).", "r²SCAN+rVV10 single points in our DFT code, with a search for lower electronic states and Bader charges (95 atoms): 620 s on 16 vCPUs (Intel Xeon).", "the phases, bands and saddle relaxed again in r²SCAN, in our DFT code, with steps from PET-MAD (95 atoms): 1,144 s on 8 vCPUs (Intel Xeon).", "r²SCAN single points in our DFT code, with a search for lower electronic states (95 atoms): 536 s on 16 vCPUs (Intel Xeon).", "the phases, bands and saddle relaxed again in PBEsol, in our DFT code, with steps from PET-MAD (95 atoms): 788 s on 8 vCPUs (Intel Xeon).", "PBEsol single points in our DFT code, with a search for lower electronic states (95 atoms): 102 s on 16 vCPUs (AMD EPYC).", "the phases, bands and saddle relaxed again in LDA, in our DFT code, with steps from PET-MAD (95 atoms): 812 s on 8 vCPUs (Intel Xeon).", "LDA single points in our DFT code, with a search for lower electronic states (95 atoms): 83 s on 16 vCPUs (AMD EPYC).", "HSE06 single points in our DFT code, with a search for lower electronic states (95 atoms): 70 s on one H100."]}